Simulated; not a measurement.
{"step": "C2H5* → CH3* + CH2*", "face": "Co(0001)", "about": "Part of a network of reactions for the thermal atomic layer deposition of Co on itself. The slab was cut from the crystal at rev-vdW-DF2's lattice (a = 2.478, c = 4.003 Å), and is 6.0 Å thick, with its lowest 50% of atoms held. It's a magnet in rev-vdW-DF2, with up to 1.7 μB on an atom, and the learned potentials that proposed its structures take no spin. In rev-vdW-DF2's tests of this slab with Cl, CO and an adatom, a finer k-mesh than the energies' moved an energy of adsorption by up to 0.02 eV (1.2%), a wider cell (where the site was the same) by 0.01 eV (0.7%), and more held layers by 0.02 eV (0.9%), where the percentages are of those energies' mean size. r²SCAN+rVV10 makes the clean slab a stronger magnet than rev-vdW-DF2 does (1.80 μB an atom against 1.67), and can stand apart on it: counted from CH₄ and H₂, it puts a C atom 0.67 eV higher, against at most 0.13 on the pure metals without spin.", "method": "Plane-wave PAW DFT in our DFT code. rev-vdW-DF2 made the structures and vibrations, from starts that learned potentials proposed, and r²SCAN+rVV10, optB88-vdW and RPBE are single points on those structures. optB88-vdW is close kin to rev-vdW-DF2, so their agreement shows little, and RPBE has no dispersion, so it binds large fragments too weakly. A star marks what is adsorbed. Each fragment is alone in its cell on a clean face, where a film that grows is crowded and rough. Energies are electronic, with no zero-point energy unless they say so. The slab is Co64, with its lowest 32 atoms held, in a cell of 0.85 nm² by 22.5 Å, with a dipole correction. Its k-mesh is 2×2 shifted for structures and 3×3 shifted for energies, which are extrapolated from a Gaussian smearing of 0.2 eV. Each energy had a search for lower electronic states. rev-vdW-DF2's also tested for a magnet, and the other methods have spin only where it found one. Wavenumbers are with the slab held still, so by the reduced mass the stretch of a bond to one of its atoms is too low, by up to about half where that atom is much the lighter. Reactants and products are each at their lowest found, and apart, from runs that aren't among those timed here. Atoms count as bonded within 1.22 times the sum of their covalent radii plus 0.1 Å, and hollows of different stacking aren't told apart.", "search": "The learned potential PET-MAD began 18 scans and 40 guesses with the bonds half made, and refined the lowest, which it also tried at 24 other places. Another learned potential climbed from 32 copies of the lowest tops. DFT tried 3 of the lowest paths, and a lower one may exist. Moves between sites and conformers are taken to be faster than the step. One calculator jumped between all these structures, which is the likely cause of any warning on its trajectory's energy.", "known_errors": ["Against 15 barriers of small molecules on Ru, Rh, Ir and NiAl, derived from measurements (three are those of functionals that match molecular beams, one of them RPBE), the mean absolute error was 0.41 eV (46% of the mean size) in rev-vdW-DF2, 0.50 (55%) in r²SCAN+rVV10, 0.35 (39%) in optB88-vdW and 0.16 (18%) in RPBE. On average rev-vdW-DF2 put the 7 from the gas 0.56 eV (77%) too low, the 5 splittings on the surface 0.29 eV (31%) too low and the 3 recombinations 0.28 eV (22%) too high. In rev-vdW-DF2, 29 differences between them of over 0.2 eV (0.87 on average) were 58% off, and 86% had the right sign. So rev-vdW-DF2 missed our pass mark (0.2 eV and 25%, with differences under 50% off and 85% right in sign). RPBE met it. Trends between faces are barely tested. No measured case had a halogen, a precursor or a large ligand, or was on Mo or a silicide.", "A random 162 steps were searched again on PET-MAD alone, about three times as hard and from another seed. In rev-vdW-DF2 its top was over 0.1 eV lower (about 14% of a typical barrier) in 24, and that much higher in 11. Only 10 of the lower ones were converged saddles that lead to the products, and those were at most 0.5 eV lower.", "As a test of the program alone, VASP made r²SCAN+rVV10 single points on the same structures for 1099 steps of smaller fragments without spin. Its barriers differed from our DFT code's by a mean 0.004 eV (0.6% of their mean size), and by at most 0.03."], "outcome": "The top is a saddle that was converged on DFT's forces, with a negative curvature along its mode. DFT relaxations from its two sides gave the structures before and after it. Those could stop at 0.05 eV/Å, so either may be a shelf and no true minimum.", "top_above_the_reactants_eV": {"rev-vdW-DF2": 1.04, "r²SCAN+rVV10": 1.31, "optB88-vdW": 1.03, "RPBE": 1.11, "range": "0.28 eV, 25% of their mean size (0.28 eV without RPBE)"}, "reaction_energy_eV": {"rev-vdW-DF2": 0.04, "r²SCAN+rVV10": 0.28, "optB88-vdW": 0.09, "RPBE": 0.23, "range": "0.24 eV, 150% of their mean size (0.24 eV without RPBE)", "signs": "agree"}, "rates": {"about": "By transition-state theory, at kT/h over the highest in free energy of the top and the two sides, with no tunnelling, diffusion or count of equivalent paths. Where two fragments meet, a constant is per site, and is to be multiplied by both coverages. The adsorbate's atoms vibrate harmonically on a rigid slab, with imaginary modes and those under 50 cm⁻¹ raised to that, which understates the entropy of what is loosely bound.", "°C": [200, 300, 400], "forward": {"rev-vdW-DF2_zero_point_change_to_the_top_eV": -0.1, "rev-vdW-DF2_prefactor_over_the_top_at_300_°C_per_s": "1.6e+13", "log10_rate_constant_per_s": {"rev-vdW-DF2": [3.1, 4.9, 6.2], "r²SCAN+rVV10": [0.2, 2.5, 4.2], "optB88-vdW": [3.2, 5.0, 6.3], "RPBE": [2.3, 4.3, 5.7], "range": [3.0, 2.5, 2.1], "range_without_RPBE": [3.0, 2.5, 2.1]}}, "backward": {"rev-vdW-DF2_zero_point_change_to_the_top_eV": 0.06, "rev-vdW-DF2_prefactor_over_the_top_at_300_°C_per_s": "2.3e+13", "log10_rate_constant_per_s": {"rev-vdW-DF2": [2.1, 4.1, 5.5], "r²SCAN+rVV10": [1.8, 3.8, 5.3], "optB88-vdW": [2.8, 4.6, 5.9], "RPBE": [3.4, 5.1, 6.4], "range": [1.6, 1.3, 1.1], "range_without_RPBE": [1.0, 0.8, 0.6]}}}, "in_rev-vdW-DF2": {"apart": {"C2H5*": "C to 3 Co; C to 1 Co", "CH2*": "C to 3 Co; H to 1 Co", "CH3*": "C to 3 Co"}, "along_the_path": {"before": {"eV_against_the_top_on_the_structures_mesh": -1.03, "parting_C1–C4_Å": 1.53, "bonded": "C to 3 Co; C to 1 Co"}, "top": {"eV_against_the_top_on_the_structures_mesh": 0.0, "parting_C1–C4_Å": 2.05, "bonded": "C to 3 Co; C to 1 Co"}, "after": {"eV_against_the_top_on_the_structures_mesh": -0.73, "parting_C1–C4_Å": 2.89, "bonded": "C to 3 Co (×2); H to 1 Co"}}, "at_the_top": {"bonds_to_the_slab_Å": {"C1–Co(s)": [1.92, 2.03, 2.04], "C4–Co(s)": [2.11]}, "own_bonds_Å": {"C1–H2": 1.11, "C1–H3": 1.12, "C4–H5": 1.09, "C4–H6": 1.11, "C4–H7": 1.1}, "bader_charge_e": -0.47, "bader_charges_e": {"C1": -0.45, "H2": 0.06, "H3": 0.04, "C4": -0.18, "H5": 0.03, "H6": 0.01, "H7": 0.03}, "work_function_eV": {"clean": 5.21, "with_it": 4.58}, "d_band_centre_of_the_bonded_atoms_when_clean_eV": -1.39, "moment_of_the_cell_μB": {"clean": 106.89, "with_it": 105.56}, "largest_move_of_a_slab_atom_Å": 0.22, "wavenumbers_cm-1": "464i 89 121 210 274 328 331 472 649 781 820 940 1163 1284 1366 1377 2707 2742 2856 2989 3062", "structure_Å": "C1 0.00 0.00 1.46; H2 0.11 0.90 2.10; H3 -0.79 -0.62 1.96; C4 1.59 -0.98 2.28; H5 1.88 -0.12 2.90; H6 2.53 -1.52 2.02; H7 0.97 -1.69 2.84; Co(s) -1.26 -0.73 0.03; Co(s) 0.00 1.45 0.02; Co(s) 1.27 -0.73 0.21"}}, "run_times": ["a search for a fragment's poses with the learned potential PET-MAD (71 atoms): 140 s on 16 vCPUs (AMD EPYC).", "a search for a step's saddles with the learned potential PET-MAD (71 atoms): 986 s on 16 vCPUs (AMD EPYC).", "rev-vdW-DF2 search for a saddle and its ends in our DFT code, with the learned potential PET-MAD choosing the steps, 2 runs (71 atoms): 968 to 1,288 s each on 16 vCPUs (AMD EPYC, Intel Xeon).", "rev-vdW-DF2 relaxation of a slab in our DFT code (64 atoms): 82 s on 16 vCPUs (Intel Xeon).", "rev-vdW-DF2 single point on a slab in our DFT code, with a search for lower electronic states, 3 runs (64 to 71 atoms): 138 to 294 s each on 16 vCPUs (Intel Xeon).", "r²SCAN+rVV10 single point on a slab in our DFT code, with a search for lower electronic states, 2 runs (64 to 71 atoms): 241 to 457 s each on 16 vCPUs (AMD EPYC).", "optB88-vdW single point on a slab in our DFT code, with a search for lower electronic states, 2 runs (64 to 71 atoms): 277 to 282 s each on 16 vCPUs (Intel Xeon).", "RPBE single point on a slab in our DFT code, with a search for lower electronic states, 2 runs (64 to 71 atoms): 124 to 315 s each on 16 vCPUs (AMD EPYC, Intel Xeon).", "searches for saddles and their ends with a learned potential, and not DFT (71 atoms): 11 s on one shared H100.", "rev-vdW-DF2 force constants of an adsorbate by finite differences in our DFT code, 2 runs (71 atoms): 286 to 536 s each on 16 vCPUs (AMD EPYC)."]}